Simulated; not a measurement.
{"formula": "Sb3TeS6", "space_group": "P2_1/m", "property": "lattice thermal conductivity", "of": {"temperature_K": 300}, "method": {"name": "harmonic phonons by finite displacements in r²SCAN+rVV10", "program": "Our DFT code for the forces and phonopy 4.13 for the interpolation, with our own scripts for the force constants and sums", "known_error": "In our tests of r²SCAN, 11 of 136 crystals with a measured structure had an imaginary mode, and in 7 crystals whose lowest mode was at 20i to 73i cm⁻¹, VASP's lay within 9 cm⁻¹ of it."}, "notes": ["The electrons are smeared by 0.15 eV, which weakens any anomaly that comes from the Fermi surface.", "In a metal an imaginary mode can depend on the functional: in our test on a compound without moments, one of about 70i cm⁻¹ in r²SCAN was a real 75 in PBEsol.", "The k-points can move a metal's low modes far: in our tests a denser mesh raised one by half in one metal, and made a large imaginary one real in another.", "The values leave out spin–orbit coupling."], "caution": "Some of these results are doubtful; see the notes after them.", "structure": {"cell": {"a": 12.329, "b": 4.098, "c": 11.532, "beta": 114.3}, "sites": [["Sb", "2e", 0.0634, 0.25, 0.3544], ["Sb", "2e", 0.4018, 0.25, 0.8579], ["Sb", "2e", 0.6397, 0.25, 0.5379], ["Te", "2e", 0.8431, 0.25, 0.016], ["S", "2e", 0.0443, 0.25, 0.8927], ["S", "2e", 0.2386, 0.25, 0.2982], ["S", "2e", 0.4353, 0.25, 0.0828], ["S", "2e", 0.4885, 0.25, 0.6277], ["S", "2e", 0.762, 0.25, 0.1745], ["S", "2e", 0.8737, 0.25, 0.4983]], "relaxed_in": "r²SCAN+rVV10", "starting_structure": "a calculated one from the Alexandria database"}, "values": {"conductivity_W_per_m_K": null}, "ground_state": {"method": "r²SCAN+rVV10", "program": "our DFT code", "energy_above_hull_meV_per_atom": 102, "magnetic_order": "none"}, "notes_on_the_results": {"notes": ["No conductivity was calculated, since the Boltzmann equation needs every phonon to be real.", "The imaginary modes weren't calculated again with more k-points, although too few can make one where the bands are steep.", "There are imaginary modes at 8 of the 8 wavevectors that were calculated. The lowest calculated mode is 116i cm⁻¹ at Γ. It has 67% of its kinetic energy on S and 30% on Te, and moves the atoms mostly along b. S moves furthest. So the crystal, as calculated, would distort at 0 K, unless zero-point motion prevents it. Heat can make such a structure stable, which harmonic phonons can't show."]}, "run_times": {"this_property": ["Our DFT code, r²SCAN+rVV10 single point, 161 runs: from 20 s (20 atoms, 120 k-points) to 90 s (40 atoms, 60 k-points) on 16 vCPUs (AMD EPYC), summing to 2.4 h.", "phonopy, phonon spectrum and thermal properties from given force constants (20 atoms): 2 s on 4 vCPUs (AMD EPYC).", "phonopy, phonon density of states from given force constants (20 atoms): 2 s on 4 vCPUs (AMD EPYC).", "Together these used 39 vCPU-hours."]}}